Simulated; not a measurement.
{"formula": "TaNiIr", "space_group": "Cmcm", "property": "optical response and colour of a metal", "method": {"name": "r²SCAN", "program": "dft", "known_error": "In our tests on 21 metals, its reflectance near 633 nm missed the measured one by 4 percentage points in the median, but by 19 to 28 in copper, TiN and AuAl₂, and in an earlier test by 38 in VN."}, "notes": ["The spectrum is that of independent particles, without local fields or spin–orbit coupling. The free electrons' damping isn't calculated, but taken as 0.1 eV. The transitions between bands are smeared by 0.1 eV, and their lifetimes, which would smooth peaks and dips, are left out.", "A reflectance is a flat surface's at normal incidence, and the colour is that of its mirror reflection in daylight. They and ε are means over polarisations. The film is free-standing and has that mean ε, and the sunlight is AM1.5G. The sphere is far smaller than the wavelength, and a value for a range is a mean over photon energy.", "The lowest plasmon is taken as the first energy at which ε₁ rises through zero with an ε₂ under 2, or under 5 if that zero is sharp. The strongest peak of energy loss can lie far higher. Over 8 eV ε₁ often grazes zero, so the plasmon can be many eV wide, and another zero could have counted. Its energy hasn't been tested against measurement."], "values": {"unscreened_plasma_energy_of_free_electrons_eV": 4.23, "least_unscreened_plasma_energy_over_polarisations_eV": 2.77, "polarisation_of_plasmon_and_onset": "along c", "lowest_plasmon_eV": 16.84, "interband_onset_eV": null, "reflectance_percent": {"450 nm": 53, "550 nm": 51, "633 nm": 52, "650 nm": 53}, "permittivity_at_633_nm": {"ε1": 3.3, "ε2": 21}, "interband_ε2": {"0.5 eV": 79, "0.75 eV": 48, "1 eV": 37, "1.25 eV": 28, "1.5 eV": 25, "2 eV": 21, "3 eV": 19, "5 eV": 13}, "colour_CIELAB": {"L*": 77, "a*": 2, "b*": -1, "C*": 2}, "sunlight_absorbed_by_an_opaque_piece_percent": 41, "daylight_through_a_10_nm_film_percent": 21, "width_of_hyperbolic_range_eV": 0.0, "absorption_of_a_small_sphere_in_water_um2_per_um3": {"400 to 700 nm": 12, "700 to 1350 nm": 4.7}, "mean_interband_ε2_from_800_to_2500_nm": 39}, "structure": {"cell": {"a": 4.196, "b": 8.645, "c": 4.864}, "sites": [["Ta", "4c", 0, 0.2817, 0.25], ["Ni", "4a", 0, 0, 0], ["Ir", "4c", 0, 0.5992, 0.25]], "relaxed_in": "r²SCAN", "starting_structure": "a calculated one from the Alexandria database"}, "ground_state": {"method": "r²SCAN", "program": "dft", "energy_above_hull_meV_per_atom": 40, "magnetic_order": "none"}, "notes_on_the_results": {"notes": ["The free electrons' plasma energy is 4.23 eV (4.5 along a, 2.8 along b and 5.0 along c). The plasmon is given for light polarised along c, where the crystal conducts best. That polarisation's ε₁ first rises through zero at 1.94 eV, but with an ε₂ of 17 that is too damped to count as a plasmon. The lowest zero that is sharp, or has little loss, is the plasmon at 16.84 eV.", "For light polarised along c, the ε₂ of the transitions between bands is already over 1 at 0.3 eV, the lowest energy that is looked at, so no onset is given. A clear window, in which it stays under 1 just above the plasmon, is looked for only where the plasmon lies under 5 eV.", "At 633 nm, depending on the polarisation, it reflects 53% along a, 54% along b and 50% along c, a contrast of 4 points.", "The absorption of a small sphere of it in water has no strong, clear peak between 0.5 and 5 eV, but rises to 41 μm² per μm³ by 5 eV. The sphere's plasmon needs ε₁ near −3.5 and a small ε₂.", "From 0.47 eV to 1.94 eV, ε₁ is negative for one polarisation and positive for another, and that is the widest of several such stretches. But to count as hyperbolic it has to be larger in size than ε₂ in both, and no such range is 0.05 eV wide. Within that stretch it comes nearest at 0.92 eV, where ε is −31 + 49i along a, 19 + 37i along b and −32 + 44i along c."]}, "run_times": {"this_property": ["r²SCAN single point with independent-particle optics (6 atoms, 672 k-points, 336-point k-mesh for the optics, 107 bands, k·p interpolation between the k-points): 2.6 min on 4 vCPUs (Intel Xeon)."]}}